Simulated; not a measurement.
{"formula": "C2H3ClCuN", "space_group": "Pnma", "property": "electric field gradients and quadrupole couplings", "method": {"name": "r²SCAN+rVV10", "program": "dft", "known_error": "In our tests on 74 crystals, 83 quadrupole couplings of various elements lay typically 10% from the measured ones, and within 25% four times in five, though small ones can be far off."}, "notes": ["The gradients are for atoms at rest. Vzz is the tensor's principal value of largest size. A coupling is the size of eQVzz/h, for the isotope's tabulated quadrupole moment Q (Stone, IAEA, INDC(NDS)-0833, 2021). A site's number counts its element's sites in the structure's order.", "Our tests had no ²H, and no ¹⁴N in a molecule. Where water or a CH₃, NH₃ or NH₄ group turns, a measured coupling is an average, and can be far smaller.", "The remaining notes are on the crystal's structure and ground state.", "r²SCAN binds monovalent Cu in halides too weakly against divalent Cu and the metal, by 0.3 to 0.5 eV for each Cu atom in our tests against measurement. So it makes the real CuCl, CuBr and CuI unstable, and halides with less Cu too stable.", "r²SCAN+rVV10 puts Cu's and Ag's filled d levels too high, so such a compound's gap is typically 0.6 to 1.1 eV too narrow, and can close."], "structure": {"cell": {"a": 8.479, "b": 3.805, "c": 11.948}, "sites": [["Cu", "4c", 0.1189, 0.25, 0.0618], ["C", "4c", 0.1307, 0.25, 0.3564], ["C", "4c", 0.4653, 0.25, 0.1171], ["N", "4c", 0.3329, 0.25, 0.094], ["H", "4c", 0.2009, 0.25, 0.4331], ["H", "8d", 0.1606, 0.0195, 0.3067], ["Cl", "4c", 0.0231, 0.25, 0.874]], "relaxed_in": "r²SCAN+rVV10", "starting_structure": "a measured one from the Crystallography Open Database"}, "values": {"sites": {"Cu": {"Vzz_1e21_V_per_m2": -4.62, "asymmetry": 0.27, "Vzz_axis": "towards a neighbouring N", "isotope": "63Cu", "quadrupole_coupling_size_MHz": 24.6, "highest_NQR_line_MHz": 12.4}, "C1": {"Vzz_1e21_V_per_m2": 2.24, "asymmetry": 0.04}, "C2": {"Vzz_1e21_V_per_m2": -3.74, "asymmetry": 0.02}, "N": {"Vzz_1e21_V_per_m2": -4.88, "asymmetry": 0.02, "isotope": "14N", "quadrupole_coupling_size_MHz": 2.41, "highest_NQR_line_MHz": 1.82}, "H1": {"Vzz_1e21_V_per_m2": 2.71, "asymmetry": 0.04, "isotope": "2H", "quadrupole_coupling_size_MHz": 0.187, "highest_NQR_line_MHz": 0.142}, "H2": {"Vzz_1e21_V_per_m2": 2.8, "asymmetry": 0.04, "isotope": "2H", "quadrupole_coupling_size_MHz": 0.194, "highest_NQR_line_MHz": 0.147}, "Cl": {"Vzz_1e21_V_per_m2": -3.93, "asymmetry": 0.47, "isotope": "35Cl", "quadrupole_coupling_size_MHz": 7.76, "highest_NQR_line_MHz": 4.02}}}, "ground_state": {"method": "r²SCAN+rVV10", "program": "dft", "energy_above_hull_meV_per_atom": 254, "magnetic_order": "none"}, "notes_on_the_results": {"notes": ["By Löwdin's projections, Cu's d orbitals hold 9.79 electrons, and dxy + dx²−y² − (dxz + dyz)/2 − dz² is +0.09, with z along the axis of Vzz. These counts move charge from anions to cations, so they compare only between sites with like neighbours, and to about 0.03 electron. A positive imbalance makes Vzz more positive, but uneven p orbitals, which aren't counted, often outweigh it.", "The remaining notes are on the crystal's structure and ground state.", "Its volume ends 8% smaller than in the measured structure from which it began. The calculation leaves out thermal and zero-point expansion."]}, "run_times": {"this_property": ["r²SCAN+rVV10 single point with electric field gradients (32 atoms, 120 k-points): 12 s on 16 vCPUs (AMD EPYC).", "r²SCAN+rVV10 single point (32 atoms, 120 k-points): 14 s on 16 vCPUs (AMD EPYC).", "Together these used 6.9 vCPU-minutes."]}}